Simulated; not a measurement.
{"formula": "AgCd2AlTe4", "space_group": "I-42m", "property": "surface energy and band edges", "of": {"face": "(1 0 1)", "termination": "half a plane of Ag, with Te at 0.82 Å beneath it as cut"}, "method": {"name": "r²SCAN+rVV10 on a slab, with HSE06 for the band edges that are marked so", "program": "dft", "known_error": "In our tests on ten faces, ionisation energies were on average 0.4 eV off in HSE06 and 0.8 in r²SCAN, and up to 1.1 and 1.7 too low (MgO), and seven faces' affinities 0.3 and 0.4 eV off on average, and up to 0.9 and 1.2; the surface energy is untested."}, "notes": ["The cut leaves half of one plane on each side, and a face that ends in a whole plane can have very different values.", "The cut breaks 4.4 Ag–Te (2.79 Å) and 4.4 Cd–Te (2.82 Å) bonds per nm², for the two new faces together.", "The slab is bare and stoichiometric. A learned potential (PET-OMat) chose its cut and starting positions, from which r²SCAN+rVV10 relaxed it, with its middle held. A reconstruction may have been missed.", "The remaining notes are on the crystal's structure and ground state.", "r²SCAN+rVV10 puts Cu's and Ag's filled d levels too high, so such a compound's gap is typically 0.6 to 1.1 eV too narrow, and can close.", "With spin–orbit coupling a gap in r²SCAN+rVV10 is usually too narrow, so it needn't be nearer the real one than the gap without."], "caution": "Some of these results are doubtful; see the notes after them.", "values": {"surface_energy_J_per_m2": 0.44, "ionisation_energy_eV": 5.42, "electron_affinity_eV": 4.01, "ionisation_energy_hse06_eV": 5.67, "electron_affinity_hse06_eV": 3.84, "gap_at_face_eV": 1.41, "tensile_surface_stress_averaged_over_directions_N_per_m": 0.0, "outer_atoms_move_out_from_slab_middle_A": {"Ag": -1.21}}, "structure": {"cell": {"a": 6.43, "c": 12.526}, "sites": [["Ag", "2a", 0, 0, 0], ["Cd", "4d", 0, 0.5, 0.25], ["Al", "2b", 0, 0, 0.5], ["Te", "8i", 0.2391, 0.2391, 0.3825]], "relaxed_in": "r²SCAN+rVV10", "starting_structure": "a calculated one, made by putting other elements into a structure from the Materials Project or the Crystallography Open Database and relaxing it with the learned potential PET-OMat", "slab": {"atoms": 64, "thickness_A": 22.9, "surface_cell": {"a": 6.43, "b": 14.08, "gamma": 90.0}}}, "ground_state": {"method": "r²SCAN+rVV10", "program": "dft", "energy_above_hull_meV_per_atom": 1, "magnetic_order": "none"}, "notes_on_the_results": {"notes": ["Relaxing moves Ag atoms by up to 1.3 Å, so the values are of a face that has rearranged, and may no longer end as it was cut.", "The values leave out spin–orbit coupling, which takes the crystal's gap from 1.41 to 1.21 eV, and can move both band edges."]}, "run_times": {"this_property": ["The learned potential PET-OMat, first guess at the structure, which DFT may not use (8 atoms): 11 s on 4 vCPUs (Intel Xeon).", "The learned potential PET-OMat, screening and relaxations of candidate slabs, 3 runs (at most 128 atoms): from 47 s (1 face) to 5.7 min (13 faces) on 16 vCPUs, summing to 7.7 min.", "r²SCAN+rVV10 single point, 7 runs (cell with vacuum): from 11 s (24 atoms, 9 k-points) to 79 s (64 atoms, 8 k-points) on 16 vCPUs (AMD EPYC), summing to 3.9 min.", "r²SCAN+rVV10 single point, 6 runs: from 7 s (8 atoms, 4×4×4 k-mesh) to 1.9 min (16 atoms, 16 k-points, cell with vacuum) on 4 vCPUs, summing to 3.3 min.", "r²SCAN+rVV10 relaxation in a fixed cell (24 atoms, 9 k-points, cell with vacuum, 5 steps): 5 s on one H100 GPU.", "r²SCAN+rVV10 relaxation in a fixed cell, 4 runs (cell with vacuum): from 20 s (24 atoms, 9 k-points, 5 steps) to 2.8 min (64 atoms, 6 k-points, 8 steps) on 16 vCPUs (AMD EPYC), summing to 5.3 min.", "r²SCAN+rVV10 relaxation in a fixed cell (16 atoms, 9 k-points, cell with vacuum, 5 steps): 55 s on 4 vCPUs (Intel Xeon Platinum 8488C).", "r²SCAN+rVV10 single point with band energies, 3 runs (cell with vacuum): from 28 s (24 atoms, 16 k-points, bands at 16 k-points) to 2.6 min (64 atoms, 8 k-points, bands at 14 k-points) on 16 vCPUs (AMD EPYC), summing to 4.2 min.", "r²SCAN+rVV10 single point with band energies, 2 runs (8 atoms, bands at 1 k-point): 7 s (32 k-points) and 9 s (75 k-points) on 4 vCPUs (AMD EPYC).", "HSE06 single point with band energies (8 atoms, 75 k-points, bands at 1 k-point): 34 s on 16 vCPUs (AMD EPYC).", "HSE06 single point, 2 runs (4 k-points, cell with vacuum): 3.4 min (16 atoms) and 7.2 min (24 atoms) on 16 vCPUs (AMD EPYC).", "HSE06 single point (48 atoms, 2 k-points, cell with vacuum): 40 min on 32 vCPUs (AMD EPYC).", "Together these used 31 vCPU-hours and 5 s of an H100.", "These runs were for 3 cuts of its faces together."]}}